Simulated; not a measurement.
{"formula": "Au2P3", "space_group": "C2/m", "property": "surface energy and work function", "of": {"face": "(1 1 1)", "termination": "half a plane of Au, with P at 0.69 Å beneath it as cut"}, "method": {"name": "r²SCAN on a slab", "program": "dft", "known_error": "In our r²SCAN tests, work functions were 0.2 eV too low on average and up to 0.7 (37 faces of 16 crystals), and five elements' mean surface energies within 21% of measurement; compounds' are untested."}, "notes": ["The surface stress is rough: in our test on one face of a metal, it went from 0.8 to 1.9 N/m with the mesh and the thickness.", "The cut leaves half of one plane on each side, and a face that ends in a whole plane can have very different values.", "The cut breaks 3.1 P–P (2.21 Å), 1.6 Au–Au (2.95 Å) and 1.6 Au–P (2.35 Å) bonds per nm², besides 6.3 Au–P (3.09 Å) contacts, for the two new faces together.", "The slab is bare and stoichiometric. A learned potential (PET-OMat) chose its cut and starting positions, from which r²SCAN relaxed it. A reconstruction may have been missed, and no other thickness was tried.", "The values leave out spin–orbit coupling."], "caution": "Some of these results are doubtful; see the notes after them.", "values": {"surface_energy_J_per_m2": 0.65, "work_function_eV": 5.12, "tensile_surface_stress_averaged_over_directions_N_per_m": 0.4, "outer_atoms_move_out_from_slab_middle_A": {"Au": -1.08}}, "structure": {"cell": {"a": 5.892, "b": 14.453, "c": 4.736, "beta": 107.67}, "sites": [["Au", "4e", 0.25, 0.25, 0], ["Au", "4h", 0, 0.1099, 0.5], ["P", "4i", 0.318, 0, 0.0327], ["P", "8j", 0.1714, 0.378, 0.6789]], "relaxed_in": "r²SCAN", "starting_structure": "a measured one from the Crystallography Open Database", "slab": {"atoms": 80, "thickness_A": 12.1, "surface_cell": {"a": 8.61, "b": 15.21, "gamma": 76.3}}}, "ground_state": {"method": "r²SCAN", "program": "dft", "energy_above_hull_meV_per_atom": 0, "magnetic_order": "none"}, "notes_on_the_results": {"notes": ["Relaxing moves Au atoms by up to 1.3 Å, so the values are of a face that has rearranged, and may no longer end as it was cut.", "Another cut of this face gives 0.68 J/m², as the mean of its two sides.", "The remaining notes are on the crystal's structure and ground state.", "The ground state's bands, in r²SCAN, touch or overlap only slightly, and that functional can close a real gap."]}, "run_times": {"this_property": ["The learned potential PET-OMat, first guess at the structure, which DFT may not use (10 atoms): 7 s on 4 vCPUs (Intel Xeon).", "The learned potential PET-OMat, screening and relaxations of candidate slabs, 3 runs (at most 112 atoms): from 52 s (1 face) to 6.7 min (13 faces) on 16 vCPUs (AMD EPYC), summing to 9.0 min.", "r²SCAN relaxation in a fixed cell, 5 runs (cell with vacuum): from 42 s (20 atoms, 56 k-points, 5 steps) to 5.1 min (80 atoms, 15 k-points, 9 steps) on 16 vCPUs (AMD EPYC), summing to 11 min.", "r²SCAN single point, 10 runs: from 32 s (10 atoms, 1,080 k-points) to 2.0 min (80 atoms, 28 k-points, cell with vacuum) on 16 vCPUs (AMD EPYC), summing to 12 min.", "r²SCAN single point with band energies, 2 runs (cell with vacuum): 85 s (20 atoms, 120 k-points, bands at 38 k-points) and 2.3 min (60 atoms, 42 k-points, bands at 17 k-points) on 16 vCPUs (AMD EPYC).", "Together these used 9.4 vCPU-hours.", "These runs were for 5 cuts of its faces together."]}}